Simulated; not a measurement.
{"formula": "InPu2Br6", "space_group": "P-31m", "property": "magnetic ground state among collinear orders", "method": {"name": "r²SCAN+U (U = 1 eV on Pu)", "program": "dft", "known_error": "Our tests don't give its error for the magnetic order of a compound of Np or Pu, and it can choose the wrong order, or give one to a crystal that really has none."}, "notes": ["The moments are spins alone, and a site's is that within a sphere whose radius is about 0.4 of its atom's shortest bond.", "The values with spin–orbit coupling rest on a further run, with no atom moved and the spins started along c. All the others leave it out. A small change in an actinide's spin doesn't show that the coupling matters little.", "The moments on plutonium are the spins alone, without the orbital moment, which opposes the spin and is usually as large or larger. The real moments on plutonium, and their order, may be quite different, or they may vanish. With five 5f electrons plutonium's real moment is about 1 μB at most, and with six it is zero, so a larger spin here doesn't mean a larger real moment."], "caution": "Some of these results are doubtful; see the notes after them.", "values": {"magnetic_order": "ferromagnetic", "kind_of_order_is_decided_in_this_method": false, "net_moment_μB_per_formula_unit": 11.0, "magnetisation_T": 0.36, "site_moments_μB": {"Pu": 5.21}, "with_spin_orbit": {"sizes_of_spin_moments_μB": {"Pu": 5.04}, "net_spin_moment_μB_per_formula_unit": 10.72}, "without_it_on_the_same_k_points": {"sizes_of_spin_moments_μB": {"Pu": 5.21}, "net_spin_moment_μB_per_formula_unit": 11.0}}, "structure": {"cell": {"a": 7.634, "c": 6.982}, "sites": [["In", "1a", 0, 0, 0], ["Pu", "2d", "1/3", "2/3", 0.5], ["Br", "6k", 0.3644, 0, 0.2595]], "relaxed_in": "r²SCAN+U (U = 1 eV on Pu)", "starting_structure": "a calculated one from the Alexandria database"}, "ground_state": {"method": "r²SCAN+U", "program": "dft", "energy_above_hull_meV_per_atom": 56}, "notes_on_the_results": {"notes": ["By their coarse meshes of k-points, the list's energies can be several meV off.", "The magnetic order is undecided, since the lowest states are too close to rank with confidence. One of them has opposed spins and no net moment, and the values are for another.", "This is the lowest state found from 13 collinear starts. The list's distances and energies, per Pu, are from rougher runs with fewer k-points, on the structure relaxed from parallel spins. With the full k-points, and relaxed only where that promised a gain, the best other state lies 0.2 meV per Pu higher. The list leaves out further states, from +3.2 up.", "An order of the f orbitals strains the crystal by up to 1.6% and shifts atoms by up to 0.05 Å, which is averaged out in the structure that is given. Before that averaging, Pu has 6 Br (4 at 2.95 and 2 at 2.97 Å).", "The electrons with a U may settle in several states, and this is the lowest that a search found in this cell. The orbitals with a U have less symmetry than the starting structure, and the atoms were free to follow. An order of f orbitals can distort a crystal far more here than it really does. A run that starts from free atoms' orbitals, with high parallel spins, ends instead in a metal. That lies 33 meV per atom above the lowest state that a search of the orbitals finds, with both on a starting guess that a learned potential had relaxed and DFT hadn't."]}}